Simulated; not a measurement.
{"formula": "MnSbO2(PO4)", "space_group": "Pbcn", "property": "Bader charges", "method": {"name": "r²SCAN+U (U = 1.7 eV on Mn), with Bader's analysis of the density", "program": "our DFT code", "known_error": "In our tests on over 100 crystals, our DFT code's and VASP's mean charges of an element differed by 0.01 e in the median, and by about 0.3 e at most, in perchlorates, where our DFT code's match a calculation with all the electrons."}, "notes": ["Sites are numbered by element in the order of the structure's list, and are given only where an element's atoms differ by 0.05 e or more.", "A Bader charge is not an oxidation state: in a salt it's usually smaller, and in an alloy it also counts how the atoms share the space.", "Our own script averages the atoms' charges, and gives any maximum of the density on a bond between two like atoms of a non-metal or metalloid to those atoms.", "The values leave out spin–orbit coupling.", "The remaining notes are on the crystal's structure and ground state.", "In our tests on oxides of divalent Mn or Ni, the gap in r²SCAN with a U was mostly too narrow, by up to 1.8 eV.", "r²SCAN+U can choose the wrong magnetic order, or give one to a crystal that really has none."], "values": {"mean_charges_e": {"Mn": 1.63, "Sb": 3.14, "P": 3.86, "O": -1.44}, "charges_of_unlike_sites_e": {"O1": -1.5, "O2": -1.27, "O3": -1.55}, "mean_basin_volumes_Å3": {"Mn": 10.3, "Sb": 8.8, "P": 2.7, "O": 12.5}}, "structure": {"cell": {"a": 4.805, "b": 17.529, "c": 4.588}, "sites": [["Mn", "4c", 0, 0.0691, 0.25], ["Sb", "4c", 0, 0.7198, 0.25], ["P", "4c", 0, 0.4171, 0.25], ["O", "8d", 0.1487, 0.3686, 0.003], ["O", "8d", 0.1684, 0.2061, 0.0123], ["O", "8d", 0.2375, 0.4609, 0.3909]], "relaxed_in": "r²SCAN+U (U = 1.7 eV on Mn)", "starting_structure": "a calculated one from the Open Quantum Materials Database"}, "ground_state": {"method": "r²SCAN+U", "program": "our DFT code", "energy_above_hull_meV_per_atom": 49, "magnetic_order": "antiferromagnetic"}, "run_times": {"this_property": ["Our DFT code, r²SCAN+U single point with Bader charges (72 atoms, 64 k-points, spin-polarised): 2.8 min on 16 vCPUs (AMD EPYC)."]}}